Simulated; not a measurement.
{"formula": "Sr9Sb3N2", "space_group": "P-3m1", "property": "Mössbauer parameters", "of": {"nucleus": "121Sb"}, "method": {"name": "r²SCAN+rVV10", "program": "dft", "known_error": "In our tests its isomer shifts missed 16 measured ones by 0.5 mm/s on average, and its quadrupole couplings missed 83 measured ones of various elements, three of them Sb's, by 10% in the median."}, "notes": ["The parameters are for atoms at rest. Velocities are for the γ ray of 37.13 keV. The coupling is eQVzz, for the ground level's tabulated quadrupole moment Q of −543 mb (Stone, IAEA, INDC(NDS)-0833, 2021). A site's number counts its element's sites in the structure's order.", "The isomer shift is against InSb, from the density at the nucleus by a straight line that is fitted to the measured shifts of 16 sites. In our tests that line put InSb itself at +0.47 mm/s, and not at zero. How well it ranks similar crystals hasn't been tested.", "Spin–orbit coupling is left out, which can move the gradients at and beside Sb. In our tests it moved some heavy elements' by next to nothing, and Bi's in Bi₂Se₃ by over half."], "caution": "Some of these results are doubtful; see the notes after them.", "values": {"sites": {"Sb1": {"isomer_shift_mm_per_s": 1.47, "quadrupole_coupling_mm_per_s": -0.37, "Vzz_1e21_V_per_m2": 0.84, "asymmetry": 0, "Vzz_axis": "along c"}, "Sb2": {"isomer_shift_mm_per_s": 1.39, "quadrupole_coupling_mm_per_s": 0.18, "Vzz_1e21_V_per_m2": -0.42, "asymmetry": 0, "Vzz_axis": "along c"}}, "mean_isomer_shift_mm_per_s": 1.42}, "structure": {"cell": {"a": 7.369, "c": 9.023}, "sites": [["Sr", "3e", 0.5, 0, 0], ["Sr", "6i", 0.1722, 0.8278, 0.3254], ["Sb", "1a", 0, 0, 0], ["Sb", "2d", "1/3", "2/3", 0.6662], ["N", "2d", "1/3", "2/3", 0.1688]], "relaxed_in": "r²SCAN+rVV10", "starting_structure": "a calculated one from the Alexandria database"}, "ground_state": {"method": "r²SCAN+rVV10", "program": "dft", "energy_above_hull_meV_per_atom": 56, "magnetic_order": "none"}, "notes_on_the_results": {"notes": ["At Sb2, a coarser mesh of k-points changes the quadrupole coupling by 0.02 mm/s.", "By Löwdin's projections, Sb1's valence shell holds 1.46 s and 3.89 p electrons, of which the p orbital along the axis of Vzz holds 1.30 electrons, and the two across it 1.30 each on average; Sb2's valence shell holds 1.47 s and 3.89 p electrons, of which the p orbital along the axis of Vzz holds 1.30 electrons, and the two across it 1.30 each on average. These counts move charge from anions to cations, so they compare only between sites with like neighbours, and to about 0.03 electron. In our tests an imbalance of under 0.2 electron followed the gradient poorly. In a few test crystals an s electron was worth about −19 mm/s of shift, and a p electron +1."]}, "run_times": {"this_property": ["r²SCAN+rVV10 single point with electric field gradients, 2 runs (14 atoms): 14 s (288 k-points) and 18 s (525 k-points) on 16 vCPUs (AMD EPYC).", "r²SCAN+rVV10 single point (14 atoms, 288 k-points): 18 s on 16 vCPUs (AMD EPYC).", "Together these used 13 vCPU-minutes."]}}